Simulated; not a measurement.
{"formula": "AgInSeS", "space_group": "Cc", "property": "second-order optical susceptibility", "method": {"name": "r²SCAN perturbation theory to third order, for the electrons at low frequency with the ions held, on the structure from r²SCAN+rVV10", "program": "The DFT code, with our own scripts for the figures over directions", "known_error": "The error of these figures isn't known, since our tests against measurement counted no such run."}, "notes": ["The response has local fields but no excitons, and keeps r²SCAN's own gap, which is about 0.7 eV on its k-mesh, though a mesh can miss the band edges.", "The remaining notes are on the crystal's structure and ground state.", "r²SCAN+rVV10 puts Cu's and Ag's filled d levels too high, so such a compound's gap is typically 0.6 to 1.1 eV too narrow, and can close."], "caution": "Some of these results are doubtful; see the notes after them.", "structure": {"cell": {"a": 8.453, "b": 8.481, "c": 7.111, "beta": 126.01}, "sites": [["Ag", "4a", 0, 0.1519, 0], ["In", "4a", 0.0113, 0.3753, 0.504], ["Se", "4a", 0.1328, 0.1187, 0.746], ["S", "4a", 0.1329, 0.3884, 0.2602]], "relaxed_in": "r²SCAN+rVV10", "starting_structure": "a calculated one from the Open Quantum Materials Database"}, "values": {"powder_d_pm_per_V": null, "largest_d_with_pump_and_harmonic_polarised_alike_pm_per_V": null}, "ground_state": {"method": "r²SCAN+rVV10", "program": "dft", "energy_above_hull_meV_per_atom": 5, "magnetic_order": "none"}, "notes_on_the_results": {"notes": ["This run failed a check, so its figures are only in these notes, as calculated, and aren't given as values. In r²SCAN+rVV10 the least direct gap is only 0.61 eV, which is too small for us to rely on a response of third order.", "d = χ⁽²⁾/2 in pm/V, with x along a, y along b and z normal to both: d₃₁ = −33.4, d₃₂ = +15.0, d₁₁ = +10.3, d₁₃ = −6.97, d₁₂ = −1.73, d₃₃ = −1.14, and symmetry gives the rest.", "Kurtz and Perry's root mean square over orientations, as for a powder, is 23.1 pm/V. With the pump and its harmonic polarised alike, d reaches 40.1 pm/V, at θ = 49° from z and φ = 0° from x.", "The electrons' refractive index at low frequency is 2.699 for light polarised at θ = 44° from z and φ = 180° from x; 2.708 along b; 2.757 at θ = 46° from z and φ = 0° from x (x lies along a, and z is normal to a and b). Miller's ratio, the powder's d over the cube of the mean susceptibility of 6.41, is 0.088 pm/V. The run bounds its own numerical error at 0.16 pm/V in an entry of d."]}, "run_times": {"this_property": ["r²SCAN DFPT Raman tensors and χ⁽²⁾ with their ground state (8 atoms, 4×4×4 k-mesh, 294-point k-mesh for the density and further k-points of its own for the field's response): 8.4 min on 16 vCPUs (AMD EPYC)."]}}